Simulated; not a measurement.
{"formula": "CuMg14NiO16", "space_group": "P4/mmm", "property": "dielectric response", "method": {"name": "r²SCAN+U (U = 2.4 eV on Ni) finite displacements for the vibrations and the Born charges, by forces and Berry phases, and HSE06 perturbation theory for the electronic permittivity, at 0 K, in its magnetic order and averaged over that order's domains", "program": "dft", "known_error": "In our tests of this method on magnetic insulators in which HSE06 gave a value, most of them with a U, the electronic permittivity was typically 5% from the measured one (12 crystals, whose mean errors reached 10%), and the static one typically 7% (15, many measured at room temperature, whose mean errors reached 21%)."}, "notes": ["Perturbation theory here doesn't take r²SCAN with spin, so the electronic permittivity is HSE06's, on the same structure.", "But for a few atoms, the crystal's cell is nearly 16 copies of a smaller one. The smaller cell's bands and phonon branches are folded into this one's zone, so a gap may be direct, or a state or mode lie at Γ, only by that folding.", "The indices and the reflectance, at normal incidence, hold well below the gap and above the vibrations, and the polarisability is by Clausius and Mossotti's relation. A single permittivity is a mean over directions, and the single index and the reflectance follow from the mean electronic permittivity. The principal indices are listed lowest first, and the birefringence is their spread.", "Tensors have x along a and y in the plane of a and b, and a Born tensor is that of the atom at its site's listed position, with a row for each direction of the field. An element's sites are numbered in the structure's order.", "The listed frequencies are harmonic, at Γ and transverse, with each degenerate set given once. Stability away from Γ wasn't calculated.", "The remaining notes are on the crystal's structure and ground state.", "r²SCAN binds monovalent Cu in oxides too weakly against divalent Cu and the metal, by about 0.1 eV for each Cu atom in our test against measurement. So it makes Cu₂O unstable against CuO and Cu, though the real one is stable.", "r²SCAN+U can choose the wrong magnetic order, or give one to a crystal that really has none."], "caution": "Some of these results are doubtful; see the notes after them.", "values": {"static_permittivity": 10.0, "electronic_permittivity": 3.26, "ionic_permittivity": 6.79, "refractive_index": 1.8, "principal_refractive_indices": [1.79, 1.79, 1.832], "birefringence": 0.042, "reflectance_below_the_gap": 0.082, "electronic_polarisability_Å3_per_formula_unit": 30.4, "static_permittivity_tensor": [[10.0, 0, 0], [0, 10.0, 0], [0, 0, 10.1]], "electronic_permittivity_tensor": [[3.2, 0, 0], [0, 3.2, 0], [0, 0, 3.36]], "born_charges_e": [{"site": "Cu", "mean": 1.93, "tensor": [[1.79, 0, 0], [0, 1.79, 0], [0, 0, 2.21]]}, {"site": "Mg1", "mean": 2.15, "tensor": [[2.17, 0, 0], [0, 2.31, 0], [0, 0, 1.98]]}, {"site": "Mg2", "mean": 1.99, "tensor": [[1.99, 0.22, 0], [0.22, 1.99, 0], [0, 0, 1.98]]}, {"site": "Mg3", "mean": 1.98, "tensor": [[1.99, 0, 0], [0, 1.96, 0], [0, 0, 1.98]]}, {"site": "Mg4", "mean": 2.0}, {"site": "Ni", "mean": 1.88, "tensor": [[1.81, 0, 0], [0, 1.81, 0], [0, 0, 2.01]]}, {"site": "O1", "mean": -1.94, "tensor": [[-1.58, 0, 0], [0, -1.58, 0], [0, 0, -2.65]]}, {"site": "O2", "mean": -1.98, "tensor": [[-1.7, 0, 0], [0, -1.7, 0], [0, 0, -2.53]]}, {"site": "O3", "mean": -2.07, "tensor": [[-2.06, 0, 0], [0, -2.15, 0], [0, 0, -1.99]]}, {"site": "O4", "mean": -1.97, "tensor": [[-1.97, -0.08, 0], [-0.08, -1.97, 0], [0, 0, -1.96]]}, {"site": "O5", "mean": -2.0, "tensor": [[-2.28, 0, 0], [0, -1.85, 0], [0, 0, -1.88]]}, {"site": "O6", "mean": -2.01, "tensor": [[-2.24, 0, 0], [0, -1.93, 0], [0, 0, -1.87]]}], "infrared_active_frequencies_cm-1": [164, 176, 212, 213, 274, 277, 286, 304, 316, 335, 365, 367, 382, 393, 403, 414, 420, 422, 426, 438, 444, 448, 451, 461, 484, 493, 543, 549, 577, 597], "permittivity_that_each_adds": [0.01, 0.01, 0.0, 0.03, 0.0, 0.02, 0.01, 0.0, 0.01, 0.0, 0.0, 0.06, 0.95, 1.55, 3.38, 0.35, 0.31, 0.04, 0.0, 0.01, 0.0, 0.01, 0.01, 0.0, 0.0, 0.0, 0.01, 0.0, 0.01, 0.0], "other_optical_frequencies_cm-1": [203, 214, 215, 220, 264, 268, 286, 316, 324, 325, 327, 334, 346, 365, 374, 375, 376, 380, 381, 408, 412, 417, 422, 427, 428, 447, 449, 455, 462, 468, 497, 503, 505, 506, 584, 593, 622, 626], "highest_polar_longitudinal_frequency_cm-1": 706}, "structure": {"cell": {"a": 8.416, "c": 4.196}, "sites": [["Cu", "1a", 0, 0, 0], ["Mg", "2f", 0, 0.5, 0], ["Mg", "4j", 0.25, 0.25, 0], ["Mg", "4m", 0.2496, 0, 0.5], ["Mg", "4o", 0.251, 0.5, 0.5], ["Ni", "1c", 0.5, 0.5, 0], ["O", "1b", 0, 0, 0.5], ["O", "1d", 0.5, 0.5, 0.5], ["O", "2e", 0, 0.5, 0.5], ["O", "4k", 0.2498, 0.2498, 0.5], ["O", "4l", 0.2527, 0, 0], ["O", "4n", 0.2491, 0.5, 0]], "relaxed_in": "r²SCAN+U (U = 2.4 eV on Ni)", "starting_structure": "a calculated one from the Materials Project"}, "ground_state": {"method": "r²SCAN+U", "program": "dft", "energy_above_hull_meV_per_atom": 17, "magnetic_order": "antiferromagnetic"}, "notes_on_the_results": {"notes": ["Of the 6.79 that the ions add to the mean permittivity, 3.38 comes from the vibration at 403 cm⁻¹ (kinetic energy 54% O and 46% Mg), 1.55 from that at 393 cm⁻¹ (64% O and 33% Mg) and 0.95 from that at 382 cm⁻¹ (49% O and 47% Mg). The polar vibrations' mean frequency, weighted by what each adds and taken over inverse squares, is 399 cm⁻¹.", "The lowest optical vibration's kinetic energy is 55% Cu, 24% Ni and 12% O, and the highest one's 71% O and 29% Mg.", "Where the gap without exact exchange is narrow or closed, as it is here, HSE06's electronic permittivity can be far off.", "The structure's symmetry forbids piezoelectricity.", "For comparison, the crystal was relaxed again and calculated wholly in PBEsol, with a U of 7 eV on Cu and 6.2 eV on Ni. Its volume there is 0.6% larger. Its gap on the k-mesh is then 1.28 eV. That gives a mean electronic permittivity of 3.79 and a static one of 10.9, with the lowest vibration at 159 cm⁻¹. That relaxation, and any run in PBEsol with phonons or Berry phases, count in this record's times, but not in its values.", "The remaining notes are on the crystal's structure and ground state.", "A distortion to a lower symmetry strains the crystal by up to 0.8% and shifts atoms by up to 0.07 Å, which is averaged out in the structure that is given.", "The crystal has moments on Cu, which has no U, and in our tests on such compounds the gap in r²SCAN+U was typically a third of HSE06's."]}, "run_times": {"this_property": ["r²SCAN+U finite-difference Γ-point phonons with their ground state (64 atoms, 96 k-points, spin-polarised): 6.1 h on 16 vCPUs (AMD EPYC).", "r²SCAN+U single point with Berry-phase polarisation, 49 runs (64 atoms, 5×5×5 k-mesh, spin-polarised): 54 s to 13 min each on 16 vCPUs, summing to 2.9 h.", "HSE06 single point (64 atoms, 3×3×3 k-mesh, spin-polarised): 2.1 min on 16 vCPUs (AMD EPYC).", "HSE06 DFPT permittivity and Born charges with their ground state (64 atoms, 3×3×3 k-mesh, further k-points of its own for the field's response, spin-polarised): 23 min on 32 vCPUs (AMD EPYC).", "PBEsol+U single point, 2 runs (64 atoms, 3×3×3 k-mesh, spin-polarised): 14 to 18 s each on 16 vCPUs (AMD EPYC).", "PBEsol+U search for the lowest filling of the orbitals (64 atoms, 4 k-points, spin-polarised, light settings): 3.0 min on 16 vCPUs (AMD EPYC).", "PBEsol+U relaxation, 2 runs (64 atoms, spin-polarised): 33 s (3×3×3 k-mesh, 8 steps) and 45 s (96 k-points, 2 steps) on 16 vCPUs (AMD EPYC).", "PBEsol+U single point with band energies, 2 runs (64 atoms, 96 k-points, spin-polarised): 39 s (bands at 18 k-points) and 51 s (bands at 42 k-points) on 16 vCPUs (AMD EPYC).", "PBEsol+U DFPT Γ-point phonons, permittivity and Born charges with their ground state (64 atoms, 36 k-points, further k-points of its own for the field's response, spin-polarised): 15 min on 16 vCPUs (AMD EPYC).", "Together these used 162 vCPU-hours."]}}